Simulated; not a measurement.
{"formula": "Ni3TeO6", "space_group": "R3", "property": "sound speeds, the Debye temperature, and rough estimates of the thermal conductivity", "method": {"name": "Christoffel's equation for sound, starting from the crystal as relaxed in BEEF-vdW", "program": "VASP 6.6.1", "run_in": "BEEF-vdW", "by_quantity": ["Debye temperature, longitudinal speed of sound, transverse speed of sound: BEEF-vdW, from the elastic constants"], "in_general": "The elastic constants, from strained cells in the ground state's own method, give the speeds and the Debye temperature. Cahill's model gives the conductivity of a glass, and Slack's formula a rough one for the crystal, with no scattering calculated and the anharmonicity guessed from Poisson's ratio. In our test on 51 measured crystals, with r²SCAN's elastic constants, Slack's was typically off by a factor of 2.6, either way. The ground state's own program gives the stresses. Our own scripts fit the elastic constants to them, and apply the published formulas."}, "structure": {"cell": {"a": 5.181, "c": 14.02}, "sites": [["Ni", "3a", 0, 0, 0], ["Ni", "3a", 0, 0, 0.2035], ["Ni", "3a", 0, 0, 0.4942], ["Te", "3a", 0, 0, 0.6938], ["O", "9b", 0.0288, 0.6832, 0.7618], ["O", "9b", 0.0359, 0.3702, 0.2668]], "relaxed_in": "BEEF-vdW", "starting_structure": "a measured one from the Crystallography Open Database"}, "values": {"longitudinal_sound_speed_of_a_polycrystal_in_km/s": 6.29, "shear_sound_speed_of_a_polycrystal_in_km/s": 3.34, "Debye_mean_of_the_sound_speeds_in_km/s": 3.73, "highest_sound_speed_in_any_direction_in_km/s": 6.52, "lowest_sound_speed_in_any_direction_in_km/s": 3.17, "acoustic_impedance_of_a_polycrystal_in_MRayl": 38.4, "Debye_temperature_from_the_elastic_constants_in_K": 501, "least_lattice_thermal_conductivity_at_300_K_by_Cahill's_model_in_W/(m_K)": 1.22, "lattice_thermal_conductivity_at_300_K_by_Slack's_formula_in_W/(m_K)": 7.7}, "notes_on_the_results": {"notes": ["Sound, from the elastic constants by VASP's BEEF-vdW: in a polycrystal 6.29 km/s lengthwise and 3.34 in shear, from a bulk modulus of 151 GPa, a shear modulus of 68.2 GPa and a density of 6.11 g/cm³. Its acoustic impedance is 38.4 MRayl.", "The three waves' speeds in km/s are 6.50, 3.48 and 3.19 along a; 6.02, 3.27 and 3.27 along c. Over all directions they range from 3.17 to 6.52.", "Debye temperature: 501 K, from a mean speed of 3.73 km/s, which is over the single crystal's directions and weights the slowest waves most.", "Cahill's model gives 1.22 W/(m K) at 300 K for the conductivity that its lattice would have as a glass, which is roughly the least that it could have.", "Slack's formula gives 7.7 W/(m K) at 300 K, for 10 atoms in the primitive cell and a Grüneisen parameter of 1.79, which is only guessed from Poisson's ratio, 0.30. No scattering of phonons was calculated."]}, "run_times": {"this_calculation": ["The learned potential PET-OMat, finite-difference Hessian to precondition DFT's relaxation, 5 runs (10 atoms): 9 to 11 s each on 4 vCPUs (AMD EPYC), summing to 53 s.", "VASP, BEEF-vdW relaxation in a fixed cell for the elastic constants, 5 runs (10 atoms, 448 k-points, spin-polarised): from 6.0 min (2 steps) to 26 min (4 steps) on 16 vCPUs, summing to 91 min.", "Together these used 24 vCPU-hours."]}}